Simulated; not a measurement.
{"formula": "CsUO2(SeO3)Cl", "space_group": "P2_1/c", "property": "electric field gradients and quadrupole couplings", "method": {"name": "r²SCAN", "program": "dft", "known_error": "In our tests on 74 crystals, 83 quadrupole couplings of various elements lay typically 10% from the measured ones, and within 25% four times in five, though small ones can be far off."}, "notes": ["The gradients are for atoms at rest. Vzz is the tensor's principal value of largest size. A coupling is the size of eQVzz/h, for the isotope's tabulated quadrupole moment Q (Stone, IAEA, INDC(NDS)-0833, 2021). A site's number counts its element's sites in the structure's order. The gradients are calculated with harder PAW data than usual, which can change the gradients at elements other than U by about a tenth.", "Spin–orbit coupling is left out, which can move the gradients at and beside U. In our tests it moved some heavy elements' by next to nothing, and Bi's in Bi₂Se₃ by over half.", "The remaining notes are on the crystal's structure and ground state.", "Where empty 5f levels set the gap, that in r²SCAN can be far narrower than a hybrid functional's, and we haven't tested it against measurement.", "With spin–orbit coupling a gap in r²SCAN is usually too narrow, so it needn't be nearer the real one than the gap without."], "caution": "The crystal's structure or ground state is in some doubt; see the notes after the results.", "values": {"sites": {"Cs": {"Vzz_1e21_V_per_m2": -4.15, "asymmetry": 0.5, "isotope": "133Cs", "quadrupole_coupling_size_MHz": 0.344, "highest_NQR_line_MHz": 0.072}, "U": {"Vzz_1e21_V_per_m2": 88.3, "asymmetry": 0.28, "Vzz_axis": "towards a neighbouring O"}, "Se": {"Vzz_1e21_V_per_m2": -35.4, "asymmetry": 0.21}, "Cl": {"Vzz_1e21_V_per_m2": 4.2, "asymmetry": 0.66, "isotope": "35Cl", "quadrupole_coupling_size_MHz": 8.3, "highest_NQR_line_MHz": 4.45}, "O1": {"Vzz_1e21_V_per_m2": 12.3, "asymmetry": 0.18, "isotope": "17O", "quadrupole_coupling_size_MHz": 7.63, "highest_NQR_line_MHz": 2.28}, "O2": {"Vzz_1e21_V_per_m2": 0.4, "asymmetry": 0.68, "isotope": "17O", "quadrupole_coupling_size_MHz": 0.25, "highest_NQR_line_MHz": 0.07}, "O3": {"Vzz_1e21_V_per_m2": 13.5, "asymmetry": 0.31, "isotope": "17O", "quadrupole_coupling_size_MHz": 8.34, "highest_NQR_line_MHz": 2.46}, "O4": {"Vzz_1e21_V_per_m2": 12.8, "asymmetry": 0.29, "isotope": "17O", "quadrupole_coupling_size_MHz": 7.93, "highest_NQR_line_MHz": 2.34}, "O5": {"Vzz_1e21_V_per_m2": 0.68, "asymmetry": 0.45, "isotope": "17O", "quadrupole_coupling_size_MHz": 0.418, "highest_NQR_line_MHz": 0.121}}}, "structure": {"cell": {"a": 6.58, "b": 11.068, "c": 12.471, "beta": 119.07}, "sites": [["Cs", "4e", 0.0838, 0.003, 0.3147], ["U", "4e", 0.4105, 0.1659, 0.0537], ["Se", "4e", 0.1889, 0.6634, 0.5326], ["Cl", "4e", 0.3633, 0.1069, 0.617], ["O", "4e", 0.0887, 0.1327, 0.0787], ["O", "4e", 0.211, 0.1989, 0.8959], ["O", "4e", 0.2817, 0.7337, 0.966], ["O", "4e", 0.3354, 0.5453, 0.5096], ["O", "4e", 0.3945, 0.6331, 0.2892]], "relaxed_in": "r²SCAN", "starting_structure": "a measured one from the Crystallography Open Database"}, "ground_state": {"method": "r²SCAN", "program": "dft", "energy_above_hull_meV_per_atom": 0, "magnetic_order": "none"}, "notes_on_the_results": {"notes": ["The remaining notes are on the crystal's structure and ground state.", "The ground state's band edges weren't searched for again with spin–orbit coupling, so its gap with that may be too wide."]}, "run_times": {"this_property": ["r²SCAN single point with electric field gradients (36 atoms, 54 k-points, 800 eV cutoff): 2.0 min on 16 vCPUs (AMD EPYC)."]}}